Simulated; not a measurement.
{"subject": "Diffusion of Na along the Σ5 (310)[001] symmetric tilt boundary of Mo (bcc)", "series": ["Solutes and the host's own atoms diffusing along the Σ5 (310)[001] symmetric tilt boundary of Mo (bcc), in which the moving element changes", "Diffusion of Na along grain boundaries of Mo (bcc), in which the boundary changes", "Diffusion of Na along the Σ5 (310)[001] symmetric tilt boundary of metals, in which the host changes"], "method": "Plane-wave PAW r²SCAN, at a cutoff of 450 eV, with no spin–orbit coupling, zero-point energy, tunnelling or entropy. The periodic cell has 130 sites and one defect, 9.3 Å from its images. Its size is fixed, as are the atoms at its second boundary, 13.2 Å away. The perfect crystal's cell has 128 sites, and meshes that are about as dense. A learned potential proposed the defect's forms and the hops between them, some of several atoms at once, within about 4.5 Å of the boundary. An optimiser of ours then relaxed on r²SCAN's forces the forms that might be lowest, and the forms and saddles of the lowest routes, aiming at 0.03 eV/Å, on 5 k-points and with a Gaussian smearing of 0.25 eV. Those runs had no spin. It passed by those of the host's hops that the potential, corrected by the case's DFT results, put about 0.3 eV or more under their route's top. Hops in which atoms pass from site to site in a ring round the cell were left out. Each relaxed hop was traced from end to end, in steps that move no atom by more than about 1 Å, so a short one may have no points but its ends and its top. No frequencies were calculated. Each energy is a single point on 26 k-points, with a search for lower electronic states, extrapolated from a smearing of 0.15 eV. There the program solves a few k-points and interpolates to the rest, and the search's trials take a coarser mesh. The other methods are such single points on r²SCAN's deciding structures, on 26 k-points, scaled to their own volume of Mo: PBEsol (300 eV, lengths × 0.9932) and RPBE (300 eV, lengths × 1.008). Lengths, charges and moments are r²SCAN's. A route is a chain of hops that carries Na on without end, at least partly along the named direction, and its migration barrier is its highest point over that defect's lowest form. A guest and its vacancy or extra atom travel together, within about half the cell's width, so routes on which they part are left out. Each activation energy counts from the lowest state in its own cell, so where the boundary binds the mover it can have a higher one than the crystal and still carry more. An activation energy adds the cost of forming that defect from the lowest state of Na in the same cell, with the host's atoms taken from or given to the perfect crystal.", "known_errors": "In random cases without a gap, a second search, twice as hard and on another potential, changed the easiest direction's value by 0.03 eV on average (2% of the mean value), and by over 0.1 eV in 4 of 32, and the other direction's by 0.02 eV on average (1% of the mean value), and by over 0.1 eV in 3 of 32. In tests, mostly of metals' grain boundaries, a new search in a cell of about twice the area changed the easiest direction's value by 0.15 eV on average (8% of the mean value), and by over 0.1 eV in 7 of 12, and the other direction's by 0.13 eV on average (6% of the mean value), and by over 0.1 eV in 3 of 11. One ordered boundary or interface at 0 K isn't a real one, which is more disordered and has many routes.", "lab_check": "This sort missed its lab check, of activation energies in metals. Differences between guests in one metal were off by 0.41 eV, or 148% of their measured size. Differences between metals' self-diffusion were off by 0.50 eV, or 54% of their measured size. Most guests' measurements are of the triple product, which includes segregation, and were compared with the route's top over the guest in the perfect crystal. The median of three of our higher-energy boundaries stood for a polycrystal. Each was taken in its easiest direction, though a real polycrystal needs the harder ones too.", "clean_boundary": {"method": "r²SCAN", "crystal": "bcc", "sigma": 5, "disorientation_deg": 36.87, "energy_J_m2": 1.835, "excess_volume_A": 0.24, "work_of_separation_J_m2": 4.91, "roomiest_hole_radius_A": 2.19, "roomiest_hole_radius_in_the_bulk_A": 1.76, "repeat_in_coincidence_cells": 1, "found_by": "A search of 1,734 trials on interatomic potentials, ranked by the learned PET-MAD, varied the grains' slide, the boundary's number of atoms and its repeat, at the crystal's composition. r²SCAN relaxed the lowest candidates, and this is the lowest of those that ended soundly, or the simplest that ties with it."}, "in_the_perfect_crystal": [{"defect": "Na on a site", "searched": {"PET-MAD": {"starts": 5, "forms": 1}, "r²SCAN": {"forms": 1}}, "forms": [{"form": "A", "Na": {"neighbours_A": {"Mo": [2.78, 2.78, 2.78, 2.78, 2.78, 2.78, 2.78, 2.78, 3.14, 3.14, 3.14, 3.14, 3.14, 3.14]}, "next_atom_beyond_those_A": 4.46, "Voronoi_volume_A3": 16.3, "from_the_nearest_Mo_site_A": 0.0, "Bader_charge_e": 0.71}, "over_the_lowest_form_eV": {"r²SCAN": 0.0}}], "lowest_form_over_the_lowest_state_of_Na_here_eV": {"r²SCAN": 0.0, "PBEsol": 0.0, "RPBE": 0.0}}, {"defect": "Na in place of Mo, with one Mo vacancy", "searched": {"PET-MAD": {"starts": 25, "forms": 6, "paths": 14}, "r²SCAN": {"forms": 4, "paths": 2}}, "forms": [{"form": "A", "Na": {"neighbours_A": {"Mo": [2.74, 2.74, 2.74, 2.87, 2.88, 2.88, 3.0, 3.0, 3.0, 3.05, 3.32, 3.32, 3.32]}, "next_atom_beyond_those_A": 4.15, "Voronoi_volume_A3": 18.8, "from_the_nearest_Mo_site_A": 0.33, "Bader_charge_e": 0.71}, "emptiest_Mo_site_before_it_was_emptied": {"neighbours_A": {"Mo": [2.73, 2.73, 2.73, 2.73, 2.73, 2.73, 2.73, 2.73, 3.15, 3.15, 3.15, 3.15, 3.15, 3.15]}, "next_atom_beyond_those_A": 4.46, "Voronoi_volume_A3": 15.6}, "nearest_atom_to_that_site_now_A": 2.4, "Na_to_that_A": 2.4, "over_the_lowest_form_eV": {"r²SCAN": 0.0}}, {"form": "B", "Na": {"neighbours_A": {"Mo": [2.78, 2.78, 2.78, 2.78, 2.78, 2.79, 2.79, 2.79, 3.13, 3.13, 3.13, 3.13, 3.14, 3.14]}, "next_atom_beyond_those_A": 4.45, "Voronoi_volume_A3": 16.3, "from_the_nearest_Mo_site_A": 0.01, "Bader_charge_e": 0.71}, "emptiest_Mo_site_before_it_was_emptied": {"neighbours_A": {"Mo": [2.73, 2.73, 2.73, 2.73, 2.73, 2.73, 2.73, 2.73, 3.15, 3.15, 3.15, 3.15, 3.15, 3.15]}, "next_atom_beyond_those_A": 4.46, "Voronoi_volume_A3": 15.6}, "nearest_atom_to_that_site_now_A": 2.67, "Na_to_that_A": 4.44, "over_the_lowest_form_eV": {"r²SCAN": 0.38}}], "lowest_form_over_the_lowest_state_of_Na_here_eV": {"r²SCAN": 2.74, "PBEsol": 2.69, "RPBE": 2.45}, "main_hops": [{"hop": 1, "between_forms": ["A", "A"], "atoms_that_move_A": [["Na", 2.07]], "Na_at_the_top": {"neighbours_A": {"Mo": [2.73, 2.73, 2.73, 2.73, 2.73, 2.73]}, "next_atom_beyond_those_A": 3.39, "Voronoi_volume_A3": 20.2, "Bader_charge_e": 0.72}, "top_over_its_two_ends_eV": {"r²SCAN": [0.3, 0.3]}, "top_over_the_lowest_form_eV": {"r²SCAN": 0.3}}, {"hop": 2, "between_forms": ["A", "B"], "atoms_that_move_A": [["Mo", 2.65]], "Mo_at_the_top": {"neighbours_A": {"Mo": [2.65, 2.66, 2.66, 2.71, 2.71, 2.73]}, "next_atom_beyond_those_A": 3.08, "Voronoi_volume_A3": 19.2, "Bader_charge_e": 0.05}, "top_over_its_two_ends_eV": {"r²SCAN": [1.41, 1.02]}, "top_over_the_lowest_form_eV": {"r²SCAN": 1.41}}], "lowest_route_in_any_direction": {"hops_in_a_repeat": 7, "repeat_A": 2.74, "highest_hop": 2, "migration_barrier_eV": {"r²SCAN": 1.41, "PBEsol": 1.32, "RPBE": 1.27}}}, {"defect": "Na as an interstitial, or on a site beside an interstitial Mo atom", "not_calculated": "The learned potential put this defect's forms, and any routes that it found, over 1 eV above another's."}], "at_the_boundary": [{"defect": "Na on a site", "searched": {"PET-MAD": {"starts": 21, "forms": 5}, "r²SCAN": {"forms": 3}}, "forms": [{"form": "A", "Na": {"height_A": 0.0, "neighbours_A": {"Mo": [2.68, 2.68, 2.82, 2.82, 3.0, 3.0, 3.11, 3.12, 3.19, 3.19, 3.2, 3.2, 3.34, 3.34]}, "next_atom_beyond_those_A": 4.05, "Voronoi_volume_A3": 18.5, "from_the_nearest_Mo_site_A": 0.12, "Bader_charge_e": 0.72}, "over_the_lowest_form_eV": {"r²SCAN": 0.0}}], "lowest_form_over_the_lowest_state_of_Na_here_eV": {"r²SCAN": 0.0, "PBEsol": 0.0, "RPBE": 0.0}}, {"defect": "Na in place of Mo, with one Mo vacancy", "searched": {"PET-MAD": {"starts": 167, "forms": 159, "paths": 817}, "r²SCAN": {"forms": 17, "paths": 12, "further_tops_looked_at": 10}}, "forms": [{"form": "A", "Na": {"height_A": 0.0, "neighbours_A": {"Mo": [2.93, 2.93, 2.99, 3.14, 3.14, 3.16, 3.16, 3.28, 3.28, 3.51, 3.52, 3.67, 3.67, 3.7, 3.7, 3.72, 3.72]}, "next_atom_beyond_those_A": 4.14, "Voronoi_volume_A3": 23.2, "from_the_nearest_Mo_site_A": 1.27, "Bader_charge_e": 0.76}, "emptiest_Mo_site_before_it_was_emptied": {"height_A": 1.19, "neighbours_A": {"Mo": [2.53, 2.63, 2.63, 2.64, 2.73, 2.77, 3.09, 3.09, 3.12, 3.15, 3.15, 3.2, 3.32]}, "next_atom_beyond_those_A": 3.95, "Voronoi_volume_A3": 16.4}, "nearest_atom_to_that_site_now_A": 1.27, "Na_to_that_A": 1.27, "over_the_lowest_form_eV": {"r²SCAN": 0.0}}, {"form": "B", "Na": {"height_A": 0.14, "neighbours_A": {"Mo": [2.67, 2.8, 2.91, 2.93, 3.05, 3.06, 3.12, 3.13, 3.17, 3.29, 3.4, 3.43, 3.45]}, "next_atom_beyond_those_A": 3.97, "Voronoi_volume_A3": 21.0, "from_the_nearest_Mo_site_A": 0.36, "Bader_charge_e": 0.73}, "emptiest_Mo_site_before_it_was_emptied": {"height_A": 1.19, "neighbours_A": {"Mo": [2.53, 2.63, 2.63, 2.64, 2.73, 2.77, 3.09, 3.09, 3.12, 3.15, 3.15, 3.2, 3.32]}, "next_atom_beyond_those_A": 3.95, "Voronoi_volume_A3": 16.4}, "nearest_atom_to_that_site_now_A": 2.28, "Na_to_that_A": 2.28, "over_the_lowest_form_eV": {"r²SCAN": 0.88}}, {"form": "C", "Na": {"height_A": 0.01, "neighbours_A": {"Mo": [2.68, 2.68, 2.8, 2.83, 2.95, 2.97, 3.12, 3.14, 3.14, 3.16, 3.21, 3.27, 3.29, 3.32]}, "next_atom_beyond_those_A": 4.07, "Voronoi_volume_A3": 18.4, "from_the_nearest_Mo_site_A": 0.1, "Bader_charge_e": 0.72}, "emptiest_Mo_site_before_it_was_emptied": {"height_A": 1.19, "neighbours_A": {"Mo": [2.53, 2.63, 2.63, 2.64, 2.73, 2.77, 3.09, 3.09, 3.12, 3.15, 3.15, 3.2, 3.32]}, "next_atom_beyond_those_A": 3.95, "Voronoi_volume_A3": 16.4}, "nearest_atom_to_that_site_now_A": 2.25, "Na_to_that_A": 4.73, "over_the_lowest_form_eV": {"r²SCAN": 1.37}}, {"form": "D", "Na": {"height_A": 1.07, "neighbours_A": {"Mo": [2.53, 2.7, 2.73, 2.86, 2.86, 2.88, 3.1, 3.14, 3.15, 3.15, 3.16, 3.22]}, "next_atom_beyond_those_A": 3.73, "Voronoi_volume_A3": 18.1, "from_the_nearest_Mo_site_A": 0.14, "Bader_charge_e": 0.7}, "emptiest_Mo_site_before_it_was_emptied": {"height_A": 1.19, "neighbours_A": {"Mo": [2.53, 2.63, 2.63, 2.64, 2.73, 2.77, 3.09, 3.09, 3.12, 3.15, 3.15, 3.2, 3.32]}, "next_atom_beyond_those_A": 3.95, "Voronoi_volume_A3": 16.4}, "nearest_atom_to_that_site_now_A": 2.32, "Na_to_that_A": 3.22, "over_the_lowest_form_eV": {"r²SCAN": 1.7}}, {"form": "E", "Na": {"height_A": 0.01, "neighbours_A": {"Mo": [2.64, 2.71, 2.8, 2.82, 2.97, 3.07, 3.11, 3.11, 3.15, 3.31, 3.33, 3.35, 3.36]}, "next_atom_beyond_those_A": 3.92, "Voronoi_volume_A3": 19.6, "from_the_nearest_Mo_site_A": 0.21, "Bader_charge_e": 0.72}, "emptiest_Mo_site_before_it_was_emptied": {"height_A": 0.0, "neighbours_A": {"Mo": [2.63, 2.63, 2.63, 2.63, 2.99, 2.99, 3.09, 3.09, 3.15, 3.15, 3.2, 3.2, 3.29, 3.29]}, "next_atom_beyond_those_A": 4.19, "Voronoi_volume_A3": 17.3}, "nearest_atom_to_that_site_now_A": 2.4, "Na_to_that_A": 3.0, "over_the_lowest_form_eV": {"r²SCAN": 1.7}}], "lowest_form_over_the_lowest_state_of_Na_here_eV": {"r²SCAN": 0.62, "PBEsol": 0.59, "RPBE": 0.43}, "main_hops": [{"hop": 1, "between_forms": ["E", "E"], "atoms_that_move_A": [["Na", 2.84]], "Na_at_the_top": {"height_A": 0.0, "neighbours_A": {"Mo": [2.53, 2.53, 2.78, 2.79]}, "next_atom_beyond_those_A": 3.13, "Voronoi_volume_A3": 21.5, "Bader_charge_e": 0.73}, "top_over_its_two_ends_eV": {"r²SCAN": [0.42, 0.42]}, "top_over_the_lowest_form_eV": {"r²SCAN": 2.13}}, {"hop": 2, "between_forms": ["one that isn't listed", "one that isn't listed"], "atoms_that_move_A": [["Mo", 2.39], ["Mo", 1.19]], "Mo_at_the_top": {"height_A": 1.07, "neighbours_A": {"Mo": [2.6, 2.68, 2.69, 2.71]}, "next_atom_beyond_those_A": 2.99, "Voronoi_volume_A3": 20.4, "Bader_charge_e": 0.16}, "top_over_the_lowest_form_eV": {"r²SCAN": 2.52}}, {"hop": 3, "between_forms": ["one that isn't listed", "one that isn't listed"], "atoms_that_move_A": [["Mo", 2.34]], "Mo_at_the_top": {"height_A": 1.07, "neighbours_A": {"Mo": [2.62, 2.66, 2.77, 2.83, 2.94, 3.02, 3.12]}, "next_atom_beyond_those_A": 3.34, "Voronoi_volume_A3": 20.7, "Bader_charge_e": 0.17}, "top_over_the_lowest_form_eV": {"r²SCAN": 2.53}}, {"hop": 4, "between_forms": ["E", "C"], "atoms_that_move_A": [["Mo", 2.24]], "Mo_at_the_top": {"height_A": 0.6, "neighbours_A": {"Mo": [2.46, 2.62, 2.63, 2.7, 2.94, 2.96]}, "next_atom_beyond_those_A": 3.27, "Voronoi_volume_A3": 20.5, "Bader_charge_e": 0.1}, "top_over_its_two_ends_eV": {"r²SCAN": [0.84, 1.17]}, "top_over_the_lowest_form_eV": {"r²SCAN": 2.55}}, {"hop": 5, "between_forms": ["one that isn't listed", "one that isn't listed"], "atoms_that_move_A": [["Na", 2.98]], "Na_at_the_top": {"height_A": 1.41, "neighbours_A": {"Mo": [2.54, 2.55, 2.67, 2.78, 2.99]}, "next_atom_beyond_those_A": 3.32, "Voronoi_volume_A3": 21.6, "Bader_charge_e": 0.72}, "top_over_the_lowest_form_eV": {"r²SCAN": 2.7}}, {"hop": 6, "between_forms": ["one that isn't listed", "one that isn't listed"], "atoms_that_move_A": [["Mo", 2.8], ["Na", 2.68]], "Na_at_the_top": {"height_A": 1.0, "neighbours_A": {"Mo": [2.61, 2.71, 2.77, 2.93, 2.99, 3.01, 3.07, 3.18, 3.2, 3.29, 3.3, 3.31, 3.35]}, "next_atom_beyond_those_A": 3.9, "Voronoi_volume_A3": 19.1, "Bader_charge_e": 0.71}, "top_over_the_lowest_form_eV": {"r²SCAN": 2.75}}, {"hop": 7, "between_forms": ["one that isn't listed", "one that isn't listed"], "atoms_that_move_A": [["Mo", 2.2]], "Mo_at_the_top": {"height_A": 0.62, "neighbours_A": {"Mo": [2.49, 2.59, 2.63, 2.7, 2.94, 2.98]}, "next_atom_beyond_those_A": 3.26, "Voronoi_volume_A3": 20.0, "Bader_charge_e": 0.05}, "top_over_the_lowest_form_eV": {"r²SCAN": 2.75}}, {"hop": 8, "between_forms": ["D", "B"], "atoms_that_move_A": [["Mo", 3.01], ["Na", 2.25]], "Na_at_the_top": {"height_A": 1.04, "neighbours_A": {"Mo": [2.55, 2.73, 2.75, 2.86, 2.87, 2.89, 3.07, 3.09, 3.2, 3.26, 3.28, 3.31]}, "next_atom_beyond_those_A": 3.65, "Voronoi_volume_A3": 18.5, "Bader_charge_e": 0.7}, "top_over_its_two_ends_eV": {"r²SCAN": [1.08, 1.9]}, "top_over_the_lowest_form_eV": {"r²SCAN": 2.78}}], "lowest_route_along_[001]": {"hops_in_a_repeat": 11, "repeat_A": {"[001]": 3.15, "[1-30]": 0.0}, "highest_hop": 4, "migration_barrier_eV": {"r²SCAN": 2.55, "PBEsol": 2.59, "RPBE": 2.48}}, "lowest_route_along_[1-30]": {"hops_in_a_repeat": 12, "repeat_A": {"[001]": 4.73, "[1-30]": 4.98}, "highest_hop": 8, "migration_barrier_eV": {"r²SCAN": 2.78, "PBEsol": 2.83, "RPBE": 2.72}}}, {"defect": "Na as an interstitial, or on a site beside an interstitial Mo atom", "searched": {"PET-MAD": {"starts": 152, "forms": 41, "paths": 845}, "r²SCAN": {"forms": 10, "paths": 8, "further_tops_looked_at": 35}}, "forms": [{"form": "A", "Na": {"height_A": 1.0, "neighbours_A": {"Mo": [2.65, 2.77, 2.84, 2.92, 2.98, 3.01, 3.03, 3.13, 3.16, 3.17, 3.3, 3.31]}, "next_atom_beyond_those_A": 3.39, "Voronoi_volume_A3": 19.1, "from_the_nearest_Mo_site_A": 0.28, "Bader_charge_e": 0.72}, "Mo_atom_farthest_off_a_site": {"height_A": 0.02, "neighbours_A": {"Mo": [2.44, 2.45, 2.48, 2.5, 2.72, 2.72]}, "next_atom_beyond_those_A": 3.03, "Voronoi_volume_A3": 15.6, "from_the_nearest_Mo_site_A": 1.71}, "Na_to_that_A": 3.03, "host_atoms_well_off_their_sites": 2, "over_the_lowest_form_eV": {"r²SCAN": 0.0}}, {"form": "B", "Na": {"height_A": 1.06, "neighbours_A": {"Mo": [2.69, 2.75, 2.77, 2.8, 2.86, 2.94, 2.96, 3.07, 3.18, 3.25, 3.28, 3.37]}, "next_atom_beyond_those_A": 3.51, "Voronoi_volume_A3": 18.4, "from_the_nearest_Mo_site_A": 0.27, "Bader_charge_e": 0.72}, "Mo_atom_farthest_off_a_site": {"height_A": 0.03, "neighbours_A": {"Mo": [2.46, 2.48, 2.54, 2.54, 2.66, 2.7]}, "next_atom_beyond_those_A": 3.04, "Voronoi_volume_A3": 16.0, "from_the_nearest_Mo_site_A": 1.55}, "Na_to_that_A": 3.61, "host_atoms_well_off_their_sites": 3, "over_the_lowest_form_eV": {"r²SCAN": 0.04}}, {"form": "C", "Na": {"height_A": 0.05, "neighbours_A": {"Mo": [2.7, 2.79, 2.88, 2.9, 2.94, 2.97, 3.0, 3.03, 3.12, 3.25, 3.36, 3.37, 3.38]}, "next_atom_beyond_those_A": 3.49, "Voronoi_volume_A3": 19.2, "from_the_nearest_Mo_site_A": 0.29, "Bader_charge_e": 0.73}, "Mo_atom_farthest_off_a_site": {"height_A": 0.98, "neighbours_A": {"Mo": [2.47, 2.49, 2.5, 2.51, 2.62, 2.73, 3.0]}, "next_atom_beyond_those_A": 3.25, "Voronoi_volume_A3": 16.0, "from_the_nearest_Mo_site_A": 1.36}, "Na_to_that_A": 3.25, "host_atoms_well_off_their_sites": 2, "over_the_lowest_form_eV": {"r²SCAN": 0.44}}, {"form": "D", "Na": {"height_A": 0.13, "neighbours_A": {"Mo": [2.6, 2.6, 2.72, 2.73, 2.8, 2.83, 2.96, 3.03, 3.06, 3.2]}, "next_atom_beyond_those_A": 3.3, "Voronoi_volume_A3": 17.3, "from_the_nearest_Mo_site_A": 0.66, "Bader_charge_e": 0.7}, "Mo_atom_farthest_off_a_site": {"height_A": 0.37, "neighbours_A": {"Mo": [2.35, 2.45, 2.58, 2.63, 2.76, 2.99, 3.02, 3.03, 3.06], "Na": [2.6]}, "next_atom_beyond_those_A": 3.57, "Voronoi_volume_A3": 15.3, "from_the_nearest_Mo_site_A": 1.23}, "Na_to_that_A": 2.6, "host_atoms_well_off_their_sites": 2, "over_the_lowest_form_eV": {"r²SCAN": 0.47}}, {"form": "E", "Na": {"height_A": 0.93, "neighbours_A": {"Mo": [2.61, 2.62, 2.64, 2.75, 2.81, 2.86, 2.87]}, "next_atom_beyond_those_A": 3.19, "Voronoi_volume_A3": 17.9, "from_the_nearest_Mo_site_A": 0.79, "Bader_charge_e": 0.7}, "Mo_atom_farthest_off_a_site": {"height_A": 0.37, "neighbours_A": {"Mo": [2.36, 2.39, 2.47, 2.62, 2.81, 2.82, 2.87], "Na": [2.61]}, "next_atom_beyond_those_A": 3.03, "Voronoi_volume_A3": 14.5, "from_the_nearest_Mo_site_A": 1.79}, "Na_to_that_A": 2.61, "host_atoms_well_off_their_sites": 1, "over_the_lowest_form_eV": {"r²SCAN": 0.74}}, {"form": "F", "Na": {"height_A": 0.0, "neighbours_A": {"Mo": [2.43, 2.43, 2.5, 2.5, 2.57, 2.57, 2.69, 2.69]}, "next_atom_beyond_those_A": 3.23, "Voronoi_volume_A3": 13.7, "from_the_nearest_Mo_site_A": 2.05, "Bader_charge_e": 0.64}, "over_the_lowest_form_eV": {"r²SCAN": 0.98}}], "lowest_form_over_the_lowest_state_of_Na_here_eV": {"r²SCAN": 1.77, "PBEsol": 1.72, "RPBE": 1.63}, "main_hops": [{"hop": 1, "between_forms": ["C", "D"], "atoms_that_move_A": [["Mo", 1.91], ["Mo", 0.93], ["Mo", 0.85]], "Mo_at_the_top": {"height_A": 0.98, "neighbours_A": {"Mo": [2.43, 2.47, 2.5, 2.61, 2.62, 2.65, 2.9], "Na": [2.66]}, "next_atom_beyond_those_A": 3.34, "Voronoi_volume_A3": 15.0, "Bader_charge_e": -0.24}, "top_over_its_two_ends_eV": {"r²SCAN": [0.36, 0.33]}, "top_over_the_lowest_form_eV": {"r²SCAN": 0.8}}, {"hop": 2, "between_forms": ["one that isn't listed", "one that isn't listed"], "atoms_that_move_A": [["Na", 2.7], ["Mo", 1.29], ["Mo", 1.07], ["Mo", 0.89]], "Na_at_the_top": {"height_A": 0.99, "neighbours_A": {"Mo": [2.48, 2.49, 2.53, 2.57, 2.57, 2.67, 2.81]}, "next_atom_beyond_those_A": 3.12, "Voronoi_volume_A3": 15.6, "Bader_charge_e": 0.66}, "top_over_the_lowest_form_eV": {"r²SCAN": 1.06}}, {"hop": 3, "between_forms": ["E", "F"], "atoms_that_move_A": [["Mo", 1.99], ["Na", 1.54]], "Na_at_the_top": {"height_A": 0.36, "neighbours_A": {"Mo": [2.42, 2.44, 2.5, 2.61, 2.65, 2.75, 2.77, 2.79, 3.01]}, "next_atom_beyond_those_A": 3.2, "Voronoi_volume_A3": 14.5, "Bader_charge_e": 0.66}, "top_over_its_two_ends_eV": {"r²SCAN": [0.4, 0.16]}, "top_over_the_lowest_form_eV": {"r²SCAN": 1.14}}], "lowest_route_along_[001]": {"hops_in_a_repeat": 7, "repeat_A": {"[001]": 3.15, "[1-30]": 0.0}, "highest_hop": 1, "migration_barrier_eV": {"r²SCAN": 0.8, "PBEsol": 0.77, "RPBE": 0.74}}, "lowest_route_along_[1-30]": {"hops_in_a_repeat": 4, "repeat_A": {"[001]": 1.58, "[1-30]": 4.98}, "highest_hop": 3, "migration_barrier_eV": {"r²SCAN": 1.14, "PBEsol": 1.05, "RPBE": 1.18}}}], "result": {"in the perfect crystal": {"carried_in_r²SCAN_by": "Na in place of Mo, with one Mo vacancy", "activation_energy_eV": {"r²SCAN": 4.15, "PBEsol": 4.02, "RPBE": 3.72}}, "along [001]": {"carried_in_r²SCAN_by": "Na as an interstitial, or on a site beside an interstitial Mo atom", "activation_energy_eV": {"r²SCAN": 2.57, "PBEsol": 2.49, "RPBE": 2.37}}, "along [1-30]": {"carried_in_r²SCAN_by": "Na as an interstitial, or on a site beside an interstitial Mo atom", "activation_energy_eV": {"r²SCAN": 2.91, "PBEsol": 2.77, "RPBE": 2.81}}, "segregation_energy_eV_negative_if_bound": {"r²SCAN": -0.67, "PBEsol": -0.57, "RPBE": -0.62}, "easiest_top_over_the_lowest_state_in_the_perfect_crystal_eV": {"r²SCAN": 1.9, "PBEsol": 1.92, "RPBE": 1.75}, "easiest_direction_less_the_perfect_crystal_eV": {"r²SCAN": -1.58, "PBEsol": -1.52, "RPBE": -1.34}, "agreement": "The methods agree on the sign. In r²SCAN, PBEsol and RPBE the activation energy is lower along the boundary. They span 0.24 eV, or 15% of the largest.", "with_the_segregation_energy_counted": {"about": "That difference plus the segregation energy is the change in the activation energy of the flux of Na, while it's dilute and in equilibrium with the perfect crystal. A strongly bound one soon fills its sites, and then gains less.", "easiest_direction_less_the_perfect_crystal_eV": {"r²SCAN": -2.25, "PBEsol": -2.1, "RPBE": -1.96}, "agreement": "The methods agree on the sign. In r²SCAN, PBEsol and RPBE that flux has a lower activation energy along the boundary. They span 0.29 eV, or 13% of the largest."}, "log10_rates": {"about": "The common logarithm of (kT/h) exp(−E/kT), per second, with that activation energy as E. The prefactor is assumed, and entropies and correlation are left out, so it may be off by a few powers of ten.", "at_100_C": {"easiest direction": {"r²SCAN": -21.8, "PBEsol": -20.7, "RPBE": -19.1, "spread": 2.7}, "perfect crystal": {"r²SCAN": -43.2, "PBEsol": -41.4, "RPBE": -37.4, "spread": 5.8}}, "at_400_C": {"easiest direction": {"r²SCAN": -6.1, "PBEsol": -5.5, "RPBE": -4.6, "spread": 1.5}, "perfect crystal": {"r²SCAN": -17.9, "PBEsol": -17.0, "RPBE": -14.7, "spread": 3.2}}}}, "structures": {"of": "Na as an interstitial, or on a site beside an interstitial Mo atom, at the boundary, relaxed in r²SCAN", "cell_A": [[7.8769, 4.9818, 0.0], [-7.8769, 4.9818, 0.0], [0.0, 0.0, 26.3914]], "boundary_at_z_A": 13.2, "symbols": "Mo Mo Mo Mo Mo Mo Mo Mo Mo Mo Mo Mo Mo Mo Mo Mo Mo Mo Mo Mo Mo Mo Mo Mo Mo Mo Mo Mo Mo Mo Mo Mo Mo Mo Mo Mo Mo Mo Mo Mo Mo Mo Mo Mo Mo Mo Mo Mo Mo Mo Mo Mo Mo Mo Mo Mo Mo Mo Mo Mo Mo Mo Mo Mo Mo Mo Mo Mo Mo Mo Mo Mo Mo Mo Mo Mo Mo Mo Mo Mo Mo Mo Mo Mo Mo Mo Mo Mo Mo Mo Mo Mo Mo Mo Mo Mo Mo Mo Mo Mo Mo Mo Mo Mo Mo Mo Mo Mo Mo Mo Mo Mo Mo Mo Mo Mo Mo Mo Mo Mo Mo Mo Mo Mo Mo Mo Mo Mo Mo Mo Na", "lowest_form_A": [[-3.15, 9.43, 0.0], [-3.57, 6.48, 1.19], [-2.73, 6.48, 25.2], [0.0, 9.43, 0.0], [-0.42, 6.48, 1.19], [0.42, 6.48, 25.2], [1.58, 4.44, 0.0], [1.15, 1.5, 1.19], [2.0, 1.5, 25.2], [3.15, 9.43, 0.0], [2.73, 6.48, 1.19], [3.57, 6.48, 25.2], [6.3, 9.43, 0.0], [5.88, 6.48, 1.19], [6.72, 6.48, 25.2], [-1.91, 8.48, 2.09], [-1.95, 5.47, 3.08], [-3.53, 7.48, 4.08], [-1.96, 9.47, 5.06], [-1.98, 6.48, 6.04], [-3.57, 8.49, 7.04], [-3.58, 5.47, 7.99], [-2.01, 7.5, 8.98], [-0.46, 9.49, 10.04], [-3.68, 6.49, 10.78], [-2.06, 8.46, 11.98], [-3.11, 6.26, 13.18], [-1.15, 8.46, 14.42], [-2.61, 6.45, 15.61], [-2.72, 9.48, 16.38], [-1.12, 7.49, 17.42], [-2.72, 5.46, 18.4], [-2.73, 8.47, 19.36], [-1.17, 6.47, 20.35], [-1.18, 9.46, 21.34], [-2.77, 7.47, 22.31], [-4.35, 5.47, 23.31], [-1.24, 8.48, 24.3], [1.24, 8.48, 2.09], [1.2, 5.47, 3.09], [-0.38, 7.48, 4.08], [1.18, 9.47, 5.05], [1.17, 6.48, 6.05], [-0.42, 8.48, 7.05], [-0.43, 5.48, 8.03], [1.13, 7.48, 9.01], [2.65, 9.44, 10.02], [-0.47, 6.44, 10.97], [0.93, 8.36, 12.04], [-0.74, 5.76, 13.44], [1.82, 5.6, 13.24], [0.52, 6.51, 15.52], [0.42, 9.49, 16.37], [2.03, 7.46, 17.39], [0.43, 5.46, 18.38], [0.43, 8.47, 19.35], [1.98, 6.47, 20.36], [1.97, 9.46, 21.32], [0.38, 7.48, 22.31], [-1.2, 5.46, 23.31], [1.91, 8.48, 24.3], [2.81, 3.5, 2.09], [2.78, 0.49, 3.08], [1.2, 2.5, 4.08], [2.76, 4.49, 5.06], [2.75, 1.5, 6.04], [1.15, 3.51, 7.04], [1.13, 0.51, 8.01], [2.69, 2.51, 8.97], [4.3, 4.52, 10.01], [1.07, 1.54, 10.91], [2.76, 3.5, 11.95], [2.4, 0.69, 12.94], [3.65, 3.44, 14.4], [2.06, 1.43, 15.39], [2.05, 4.47, 16.35], [3.59, 2.51, 17.41], [2.01, 0.49, 18.34], [1.99, 3.48, 19.34], [3.56, 1.49, 20.35], [3.54, 4.48, 21.33], [1.96, 2.5, 22.31], [0.37, 0.48, 23.31], [3.49, 3.49, 24.3], [4.39, 8.48, 2.09], [4.36, 5.47, 3.09], [2.77, 7.48, 4.08], [4.34, 9.47, 5.05], [4.32, 6.48, 6.05], [2.73, 8.48, 7.05], [2.73, 5.5, 8.03], [4.29, 7.48, 9.01], [5.83, 9.48, 10.07], [2.74, 6.49, 11.01], [4.05, 8.5, 11.88], [4.73, 5.51, 13.21], [-5.91, 3.49, 14.46], [3.58, 6.46, 15.39], [3.59, 9.46, 16.39], [5.17, 7.48, 17.34], [3.58, 5.49, 18.37], [3.58, 8.47, 19.35], [5.13, 6.47, 20.33], [5.12, 9.45, 21.35], [3.53, 7.48, 22.3], [1.95, 5.46, 23.31], [5.06, 8.47, 24.31], [7.54, 8.48, 2.09], [7.51, 5.47, 3.09], [5.92, 7.49, 4.09], [7.49, 9.47, 5.06], [7.47, 6.48, 6.05], [5.88, 8.49, 7.06], [5.87, 5.51, 8.04], [7.42, 7.49, 9.01], [9.03, 9.5, 10.02], [5.85, 6.52, 11.04], [7.51, 8.53, 11.94], [7.64, 5.62, 13.15], [8.51, 8.37, 14.38], [6.74, 6.4, 15.42], [6.82, 9.44, 16.4], [8.32, 7.46, 17.38], [6.73, 5.48, 18.37], [6.72, 8.46, 19.35], [8.28, 6.47, 20.35], [8.27, 9.46, 21.33], [6.68, 7.47, 22.31], [5.1, 5.47, 23.3], [8.21, 8.47, 24.3], [5.34, 8.45, 14.19]], "top_of_the_easiest_route_A": [[-3.15, 9.43, 0.0], [-3.57, 6.48, 1.19], [-2.73, 6.48, 25.2], [0.0, 9.43, 0.0], [-0.42, 6.48, 1.19], [0.42, 6.48, 25.2], [1.58, 4.44, 0.0], [1.15, 1.5, 1.19], [2.0, 1.5, 25.2], [3.15, 9.43, 0.0], [2.73, 6.48, 1.19], [3.57, 6.48, 25.2], [6.3, 9.43, 0.0], [5.88, 6.48, 1.19], [6.72, 6.48, 25.2], [-1.9, 8.49, 2.09], [-1.93, 5.48, 3.08], [-3.51, 7.5, 4.08], [-1.94, 9.49, 5.06], [-1.95, 6.51, 6.04], [-3.53, 8.51, 7.05], [-3.54, 5.52, 8.04], [-1.97, 7.51, 9.01], [-0.42, 9.53, 10.02], [-3.57, 6.54, 11.0], [-2.02, 8.49, 11.93], [4.16, 9.88, 14.17], [-1.11, 8.51, 14.41], [-2.64, 6.56, 15.64], [-2.78, 9.45, 16.36], [-1.14, 7.45, 17.42], [-2.74, 5.44, 18.4], [-2.76, 8.45, 19.35], [-1.19, 6.44, 20.35], [-1.21, 9.44, 21.34], [-2.79, 7.46, 22.31], [-4.37, 5.46, 23.31], [-1.24, 8.47, 24.3], [1.25, 8.48, 2.09], [1.22, 5.48, 3.09], [-0.36, 7.5, 4.09], [1.21, 9.49, 5.06], [1.2, 6.51, 6.05], [-0.38, 8.51, 7.05], [-0.39, 5.52, 8.01], [1.17, 7.53, 9.02], [2.72, 9.53, 10.02], [-0.37, 6.53, 10.91], [1.05, 8.46, 11.98], [2.0, 8.42, 14.4], [1.65, 5.52, 13.2], [0.43, 6.42, 15.4], [0.42, 9.41, 16.39], [1.96, 7.39, 17.36], [0.39, 5.42, 18.34], [0.4, 8.43, 19.35], [1.95, 6.44, 20.34], [1.94, 9.44, 21.34], [0.36, 7.46, 22.31], [-1.22, 5.45, 23.31], [1.91, 8.47, 24.3], [2.82, 3.5, 2.09], [2.8, 0.5, 3.09], [1.22, 2.52, 4.08], [2.79, 4.51, 5.06], [2.78, 1.53, 6.05], [1.19, 3.53, 7.03], [1.18, 0.54, 8.01], [2.77, 2.55, 9.0], [4.35, 4.56, 10.01], [1.09, 1.6, 10.87], [2.74, 3.58, 11.91], [2.44, 0.88, 12.76], [3.68, 3.23, 14.31], [1.99, 1.38, 15.42], [2.0, 4.43, 16.3], [3.54, 2.46, 17.4], [1.96, 0.46, 18.39], [1.96, 3.46, 19.33], [3.53, 1.46, 20.35], [3.52, 4.46, 21.33], [1.94, 2.48, 22.3], [0.36, 0.47, 23.31], [3.48, 3.49, 24.3], [4.4, 8.49, 2.09], [4.37, 5.48, 3.09], [2.79, 7.5, 4.08], [4.36, 9.49, 5.07], [4.36, 6.51, 6.05], [2.77, 8.52, 7.04], [2.76, 5.53, 8.05], [4.32, 7.53, 9.02], [5.89, 9.54, 10.04], [2.78, 6.53, 11.03], [4.21, 8.48, 11.92], [4.63, 5.47, 13.14], [5.72, 7.8, 13.87], [3.55, 6.41, 15.32], [3.52, 9.37, 16.54], [5.13, 7.44, 17.34], [3.53, 5.44, 18.34], [3.55, 8.42, 19.38], [5.1, 6.45, 20.32], [5.1, 9.44, 21.34], [3.52, 7.46, 22.31], [1.94, 5.45, 23.3], [5.06, 8.47, 24.3], [7.55, 8.49, 2.09], [7.52, 5.48, 3.08], [5.94, 7.5, 4.08], [7.52, 9.49, 5.06], [7.5, 6.51, 6.04], [5.91, 8.52, 7.05], [5.91, 5.53, 8.03], [7.46, 7.54, 8.98], [9.06, 9.55, 10.0], [5.9, 6.53, 11.01], [7.48, 8.51, 11.9], [7.66, 5.58, 13.13], [8.52, 8.34, 14.3], [6.76, 6.31, 15.48], [6.71, 9.4, 16.27], [8.3, 7.43, 17.36], [6.68, 5.44, 18.38], [6.69, 8.44, 19.32], [8.25, 6.45, 20.35], [8.25, 9.44, 21.32], [6.66, 7.46, 22.3], [5.09, 5.46, 23.3], [8.21, 8.47, 24.3], [-1.38, 5.76, 13.23]]}, "run_times": ["search for forms and paths on the learned potential PET-MAD, 22 runs (127 to 131 atoms): 1 to 4,152 s each on 8 vCPUs (AMD EPYC 9755).", "search for forms and paths on the learned potential PET-MAD, 3 runs (129 to 131 atoms): 41 to 5,798 s each on 16 vCPUs (AMD EPYC 9755).", "force constants on the learned potential PET-MAD, from which DFT's optimiser starts, 19 runs (129 to 131 atoms): 37 to 222 s each on 8 vCPUs (AMD EPYC 9755).", "r²SCAN relaxations of forms, paths and saddles in the DFT code, 25 runs (129 to 131 atoms): 14 to 179 s each on one H100.", "r²SCAN single point, with a search for lower electronic states, in the DFT code, 28 runs (127 to 131 atoms): 36 to 58 s each on one H100.", "PBEsol stresses of the perfect crystal, for its lattice, in the DFT code (1 atoms): 5 s on 16 vCPUs (AMD EPYC).", "PBEsol single point, with a search for lower electronic states, in the DFT code, 13 runs (127 to 131 atoms): 20 to 26 s each on one H100.", "RPBE stresses of the perfect crystal, for its lattice, in the DFT code (1 atoms): 4 s on 16 vCPUs (AMD EPYC).", "RPBE single point, with a search for lower electronic states, in the DFT code, 13 runs (127 to 131 atoms): 17 to 27 s each on one H100.", "r²SCAN single point, with a search for lower electronic states, in the DFT code, 2 runs (128 to 130 atoms): 265 to 606 s each on 16 vCPUs (AMD EPYC).", "PBEsol single point, with a search for lower electronic states, in the DFT code, 2 runs (128 to 130 atoms): 143 to 260 s each on 16 vCPUs (AMD EPYC).", "RPBE single point, with a search for lower electronic states, in the DFT code, 2 runs (128 to 130 atoms): 108 to 254 s each on 16 vCPUs (AMD EPYC).", "r²SCAN relaxations of forms, paths and saddles in the DFT code, 6 runs (127 to 128 atoms): 508 to 1,719 s each on 8 vCPUs (AMD EPYC 9755)."]}